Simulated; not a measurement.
{"formula": "Sc6Si2AsSe3", "space_group": "C2/m", "property": "optical response and colour of a metal", "method": {"name": "r²SCAN", "program": "dft", "known_error": "In our tests on 21 metals, its reflectance near 633 nm missed the measured one by 4 percentage points in the median, but by 19 to 28 in copper, TiN and AuAl₂, and in an earlier test by 38 in VN."}, "notes": ["The spectrum is that of independent particles, without local fields or spin–orbit coupling. The free electrons' damping isn't calculated, but taken as 0.1 eV. The transitions between bands are smeared by 0.1 eV, and their lifetimes, which would smooth peaks and dips, are left out.", "A reflectance is a flat surface's at normal incidence, and the colour is that of its mirror reflection in daylight. They and ε are means over polarisations. The film is free-standing and has that mean ε, and the sunlight is AM1.5G. The sphere is far smaller than the wavelength, and a value for a range is a mean over photon energy.", "The lowest plasmon is taken as the first energy at which ε₁ rises through zero with an ε₂ under 2, or under 5 if that zero is sharp. The strongest peak of energy loss can lie far higher. Over 8 eV ε₁ often grazes zero, so the plasmon can be many eV wide, and another zero could have counted. Its energy hasn't been tested against measurement."], "structure": {"cell": {"a": 16.95, "b": 3.859, "c": 7.794, "beta": 103.98}, "sites": [["Sc", "4i", 0.1649, 0, 0.0955], ["Sc", "4i", 0.1695, 0, 0.576], ["Sc", "4i", 0.4943, 0, 0.7549], ["Si", "4i", 0.3329, 0, 0.6656], ["As", "2a", 0, 0, 0], ["Se", "2c", 0, 0, 0.5], ["Se", "4i", 0.3347, 0, 0.1652]], "relaxed_in": "r²SCAN", "starting_structure": "a calculated one from the Alexandria database"}, "values": {"unscreened_plasma_energy_of_free_electrons_eV": 3.29, "least_unscreened_plasma_energy_over_polarisations_eV": 3.09, "polarisation_of_plasmon_and_onset": "none, as they are those of the mean ε", "lowest_plasmon_eV": 17.58, "interband_onset_eV": null, "reflectance_percent": {"450 nm": 36, "550 nm": 39, "633 nm": 44, "650 nm": 44}, "permittivity_at_633_nm": {"ε1": 4.1, "ε2": 14}, "interband_ε2": {"0.5 eV": 1.0, "0.75 eV": 4.6, "1 eV": 9.4, "1.25 eV": 13, "1.5 eV": 14, "2 eV": 13, "3 eV": 10, "5 eV": 8.2}, "colour_CIELAB": {"L*": 69, "a*": 3, "b*": 4, "C*": 6}, "sunlight_absorbed_by_an_opaque_piece_percent": 59, "daylight_through_a_10_nm_film_percent": 38, "width_of_hyperbolic_range_eV": 0.0, "absorption_of_a_small_sphere_in_water_um2_per_um3": {"400 to 700 nm": 16, "700 to 1350 nm": 5.6}, "mean_interband_ε2_from_800_to_2500_nm": 8.8}, "ground_state": {"method": "r²SCAN", "program": "dft", "energy_above_hull_meV_per_atom": 20, "magnetic_order": "none"}, "notes_on_the_results": {"notes": ["The free electrons' plasma energy is 3.29 eV (3.4 along b, 3.4 at 51° from c and 3.1 at 37° from a). The mean ε₁ first rises through zero at 0.71 eV, but with an ε₂ of 6.8 that is too damped to count as a plasmon. The lowest zero that is sharp, or has little loss, is the plasmon at 17.58 eV.", "Up to 8 eV, the mean ε₂ of the transitions between bands has local peaks of 15 at 1.6 eV and 8.6 at 5.2 eV. It is already over 1 at 0.3 eV, the lowest energy that is looked at, so no onset is given. A clear window, in which it stays under 1 just above the plasmon, is looked for only where the plasmon lies under 5 eV.", "At 633 nm, depending on the polarisation, the reflectance runs from 42 to 47%, a contrast of 5 points.", "Between 0.5 and 5 eV, a small sphere of it in water absorbs with its most prominent peak at 0.67 eV, where its cross-section for each volume is 12 μm² per μm³ and ε is −2.9 + 4.2i for the polarisation that absorbs most. By 5 eV that cross-section has risen further, to 42. The sphere's plasmon needs ε₁ near −3.5 and a small ε₂.", "From 5.46 eV to 6.63 eV, ε₁ is negative for one polarisation and positive for another, and that is the widest of several such stretches. But to count as hyperbolic it has to be larger in size than ε₂ in both, and no such range is 0.05 eV wide. Within that stretch it comes nearest at 6.25 eV, where ε is −1.1 + 6.3i at 51° from a and 1.1 + 6.4i at 37° from c."]}, "run_times": {"this_property": ["r²SCAN single point with independent-particle optics (12 atoms, 288 k-points, 144-point k-mesh for the optics, 171 bands, k·p interpolation between the k-points): 54 s on 16 vCPUs (AMD EPYC)."]}}